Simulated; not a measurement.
{"formula": "SrZn2WN4", "space_group": "I-42m", "property": "Seebeck coefficient against doping and temperature", "of": {"carriers": "electrons"}, "method": {"name": "Boltzmann equation at a constant relaxation time, on r²SCAN's bands with spin–orbit coupling", "program": "The DFT code and BoltzTraP2 26.3.1", "known_error": "In our only tests with gaps over 1 eV in r²SCAN, on three oxides and TiCoSb, whose gaps reach 2.2 eV, it fell short of all 14 measured coefficients, typically by a third."}, "notes": ["BoltzTraP2 interpolated the bands from 240 k-points that symmetry leaves distinct, and misses further points near the edges by about 1 meV.", "Each mass is that of one parabolic band with as many electrons and the same conductivity or Seebeck coefficient.", "The values without an axis are for grains of all orientations side by side.", "While one sign of carrier conducts, the coefficient depends on how the relaxation time changes with energy, and not on its length. The second set of values has scattering in proportion to the density of states, which in doped crystals missed measurements by more, nearly always falling short, and sometimes had the wrong sign.", "Doping only moves the Fermi level in the static crystal's bands, which is crude at 10²¹ per cm³. Phonon drag and polarons are left out, and whether the crystal can be so doped or so heated isn't calculated.", "The remaining notes are on the crystal's structure and ground state.", "The gap in r²SCAN is typically 20 to 30% too narrow, by our tests."], "structure": {"cell": {"a": 5.345, "c": 7.589}, "sites": [["Sr", "2a", 0, 0, 0], ["Zn", "4d", 0, 0.5, 0.25], ["W", "2b", 0, 0, 0.5], ["N", "8i", 0.1998, 0.1998, 0.3548]], "relaxed_in": "r²SCAN", "starting_structure": "a calculated one from the Alexandria database"}, "values": {"net_doping_per_cm3": [1e+18, 1e+19, 1e+20, 1e+21], "seebeck_coefficient_microvolt_per_K": {"300 K": [-464, -270, -107, -43], "600 K": [-572, -376, -196, -82], "900 K": [-645, -448, -260, -113]}, "seebeck_coefficient_with_scattering_by_density_of_states_microvolt_per_K": {"300 K": [-409, -218, -62, -23], "600 K": [-499, -302, -122, -41], "900 K": [-559, -361, -174, -58]}, "seebeck_coefficient_by_axis_microvolt_per_K": {"a": {"300 K": [-467, -273, -113, -48], "600 K": [-585, -389, -211, -89], "900 K": [-662, -465, -277, -122]}, "c": {"300 K": [-461, -267, -103, -38], "600 K": [-562, -365, -184, -73], "900 K": [-630, -432, -244, -103]}}, "conductivity_over_relaxation_time_1e18_per_ohm_m_s": {"300 K": [0.039, 0.38, 3.6, 29], "600 K": [0.035, 0.35, 3.4, 29], "900 K": [0.033, 0.33, 3.2, 28]}, "conductivity_over_relaxation_time_by_axis_1e18_per_ohm_m_s": {"a": {"300 K": [0.024, 0.24, 2.3, 24], "600 K": [0.023, 0.23, 2.3, 24], "900 K": [0.023, 0.23, 2.3, 23]}, "c": {"300 K": [0.068, 0.67, 6.2, 40], "600 K": [0.059, 0.59, 5.5, 39], "900 K": [0.052, 0.51, 4.9, 38]}}, "fermi_level_above_the_conduction_band_bottom_eV": {"300 K": [-0.08, -0.01, 0.09, 0.32], "600 K": [-0.21, -0.09, 0.05, 0.31], "900 K": [-0.37, -0.19, 0.0, 0.29]}, "conductivity_mass_in_electron_masses": {"300 K": [0.73, 0.74, 0.79, 0.97], "600 K": [0.8, 0.8, 0.84, 0.98], "900 K": [0.86, 0.87, 0.89, 1.0]}, "seebeck_mass_in_electron_masses": {"300 K": [0.79, 0.8, 0.85, 1.4], "600 K": [0.92, 0.93, 1.0, 1.4], "900 K": [1.1, 1.1, 1.1, 1.4]}, "highest_power_factor_over_relaxation_time_1e10_W_per_m_K2_s": {"300 K": 5.7, "600 K": 19, "900 K": 36}, "doping_at_that_power_factor_per_cm3": {"300 K": 6e+20, "600 K": 8e+20, "900 K": 9e+20}, "seebeck_coefficient_at_that_power_factor_microvolt_per_K": {"300 K": -55, "600 K": -93, "900 K": -120}, "with_a_coefficient_of_at_least_100_microvolt_per_K": {"highest_power_factor_over_relaxation_time_1e10_W_per_m_K2_s": {"300 K": 4.2, "600 K": 19}, "doping_at_that_power_factor_per_cm3": {"300 K": 8e+19, "600 K": 6e+20}, "seebeck_coefficient_at_that_power_factor_microvolt_per_K": {"300 K": -120, "600 K": -101}}, "gap_of_these_bands_eV": 2.1}, "ground_state": {"method": "r²SCAN", "program": "dft", "energy_above_hull_meV_per_atom": 65, "magnetic_order": "none"}, "notes_on_the_results": {"notes": ["The bands have a gap of 2.10 eV, against a gap of 2.10 eV without spin–orbit coupling.", "Within 0.3 eV of their bottom, the conduction bands have minima at the zone-boundary point k = (0, 0, 1) (one valley) and at Γ (one valley, 0.17 eV higher). Here k is in the reciprocal axes of the conventional cell. Valleys with a barrier of under 15 meV between them count as one.", "The highest power factor is sought among the dopings of 10¹⁷ to 10²¹ per cm³ that give the coefficient the carriers' own sign, and leave the Fermi level within 0.5 eV of the gap. At 300 and 600 K its coefficient is under 100 μV/K in size, so the carriers' own conduction of heat would leave a poor thermoelectric."]}, "run_times": {"this_property": ["r²SCAN+SOC single point with band energies, 3 runs (8 atoms, 75 k-points): from 5 s (bands at 40 k-points) to 12 s (bands at 190 k-points) on 16 vCPUs (AMD EPYC), summing to 27 s.", "BoltzTraP2, band interpolation and Boltzmann transport (8 atoms, 12 bands, 240 irreducible k-points): 10 s on 4 vCPUs (AMD EPYC).", "BoltzTraP2, band interpolation and search for valleys (8 atoms, 12 bands, 240 irreducible k-points): 4 s on 4 vCPUs (AMD EPYC).", "Together these used 8.1 vCPU-minutes."]}}